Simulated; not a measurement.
{"formula": "Fe2Al3Si", "space_group": "Fd-3m", "property": "pair of antisites", "of": {"defect": "Al and Si on each other's sites", "charge": 0}, "method": {"name": "r²SCAN supercell, relaxed in a fixed cell", "program": "dft", "known_error": "It wasn't checked against measurement; in seven tests a larger cell changed it by up to 0.34 eV, and may change it by more where the two atoms aren't neighbours or leave their sites."}, "notes": ["Those differ slightly, which adds to the error of any difference between the runs, and can by itself fail a check.", "Two nearby atoms of unlike elements, from among Al, Fe and Si, were exchanged in an antiferromagnetic supercell of 96 atoms that repeats every 10.7 Å, and all atoms were relaxed in the fixed cell.", "The remaining notes are on the crystal's structure and ground state.", "r²SCAN puts the magnetic metals Cr, Fe and Co too low in energy beside many of their compounds, so one that has been made can seem unstable, most of all where that element is among its competing phases.", "r²SCAN can give a metal moments that are too large, or that the real one lacks, and can choose the wrong order."], "structure": {"origin_choice": 2, "cell": {"a": 10.727}, "sites": [["Fe", "32e", 0.2148, 0.2148, 0.2148], ["Al", "48f", 0.4232, 0.125, 0.125], ["Si", "16c", 0, 0, 0]], "relaxed_in": "r²SCAN", "starting_structure": "a calculated one from the Materials Project"}, "values": {"energy_to_exchange_two_nearby_atoms_eV": 0.98}, "ground_state": {"method": "r²SCAN", "program": "dft", "energy_above_hull_meV_per_atom": 8, "magnetic_order": "antiferromagnetic"}, "notes_on_the_results": {"notes": ["The cheapest pair is Al–Si (2.65 Å), whose exchange takes 0.98 eV.", "The mean distance to the atoms that were nearest to each site goes from 2.58 to 2.48 Å with Si on Al's site (4 Fe, 1 Al and 1 Si, which end at 2.39 to 2.57 Å) and from 2.36 to 2.41 Å with Al on Si's site (6 Fe).", "A learned potential (PET-OMat) gave DFT its first guesses, and found no other low minimum by pushing the atoms around this pair, leaving aside any in which it goes back. Also relaxed: Al–Fe (2.47 Å), 0.18 eV higher. Further pairs were relaxed only with that potential, which puts Al–Fe (2.62 Å) and Fe–Si (2.36 Å) higher, though it can misrank them."]}, "run_times": {"this_property": ["The learned potential PET-OMat, relaxations of a supercell with an antisite pair (96 atoms, 4 defect positions): 37 s on 16 vCPUs (AMD EPYC).", "r²SCAN relaxation in a fixed cell, 3 runs (96 atoms, 3×3×3 k-mesh, spin-polarised): from 4.8 min (5 steps) to 5.2 min (4 steps) on 16 vCPUs (AMD EPYC), summing to 15 min.", "r²SCAN single point (96 atoms, 3×3×3 k-mesh, spin-polarised): 23 min on 16 vCPUs (Intel Xeon).", "r²SCAN single point (24 atoms, 8×8×8 k-mesh, spin-polarised): 32 s on 16 vCPUs (AMD EPYC).", "r²SCAN single point (24 atoms, 108 k-points, spin-polarised): 21 s on 4 vCPUs (AMD EPYC).", "r²SCAN single point (96 atoms, 128 k-points, spin-polarised): 7.2 min on 32 vCPUs (AMD EPYC).", "Together these used 14 vCPU-hours.", "Its runs, timed or not, include those on the perfect crystal."]}}